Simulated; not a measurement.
{"material": "amorphous SiO₂/largely crystalline HfO₂ with an oxide layer of 50% Lu and 50% Nb", "family": "dipole layers between amorphous silica and largely crystalline hafnia", "design": {"dopant": "Nb", "codopant": "Lu", "share": 50}, "added_cations_1e14_per_cm2": {"Lu": 3.63, "Nb": 3.63}, "method": "Learned potentials made this structure. NEP89 quenched the two films, and PET-MAD relaxed them, and then, with every mass set to 25 u, melted the middle of the stack at 5000 K, held it at 3200 K for 4.5 ps, cooled it to 1400 K in 9 ps and then to 100 K, and relaxed it. r²SCAN at 500 eV (PAW, Γ point, dipole correction) then relaxed it for up to 12 steps, towards 0.12 eV/Å. Atoms tagged 0 stayed where the potentials put them, and those tagged 2 moved as one body. The undoped stacks' and crystalline oxides' values were calculated beforehand in the DFT code, with the same PAW files. A threshold shift is the vacuum step of a blank, which is the same stack with a layer of HfO₂, less this stack's.", "check_against_measurements": "This method missed its check: for six elements, differences between mean shifts were 0.32 V off, where 0.25 was allowed and predicting no change gives 0.44. That supports a large change's direction, and not its size. The other quantities are unchecked. No measured shift was compared for Lu. No measured shift was compared for Nb.", "limits": "There is no silicon channel, gate metal or fixed charge, and the layer was put at the interface by hand. The potentials have no explicit long-range electrostatics. PET-MAD's energies favour large dipoles more than r²SCAN's do, so it probably exaggerates differences between layers. The slab's free faces can set its gap. The melt's height is fixed by an assumed volume for each oxide, which the added thickness mostly repeats.", "note": "This is one small glass. Its step scatters from glass to glass by 0.6 to 1.2 V, depending on the layer, so only the mean of many is a prediction. A state's shares are as the DFT code divides it among the atoms, and another division would give other shares.", "zero_of_the_shifts": "The blank only adds HfO₂ to HfO₂, which should shift nothing, yet its vacuum step lies 0.26 ± 0.05 V from that of the stack with no layer, for an unknown cause. So the zero of these shifts is unsure by about that much, and those from the blank were mostly more negative than the measured ones.", "threshold_shift_of_all_cells_V": {"mean": 0.104, "standard_error": 0.074, "cells": 128, "mean_from_the_stack_with_no_layer": 0.369}, "r2SCAN": {"vacuum_step_hafnia_less_silica_eV": -1.13, "slab_gap_eV": 3.503, "highest_filled_state_shares": {"O": 0.94, "Si": 0.0, "Hf": 0.05, "Nb": 0.0, "Lu": 0.01}, "lowest_empty_state_shares": {"O": 0.29, "Si": 0.01, "Hf": 0.02, "Nb": 0.68, "Lu": 0.0}, "threshold_shift_V": -0.136, "largest_force_left_eV_per_angstrom": 0.118, "dopants": {"Lu": {"effective_coordination_number": 5.35, "oxygen_bond_angstrom": 2.191, "share_of_its_oxygens_on_Si": 0.47, "share_of_its_oxygens_on_Hf": 0.53}, "Nb": {"effective_coordination_number": 4.78, "oxygen_bond_angstrom": 1.942, "share_of_its_oxygens_on_Si": 0.28, "share_of_its_oxygens_on_Hf": 0.44}}, "Si_O_Si_bridges": 38, "oxygens_on_one_Si": 20, "O_O_bonds": 0}, "structure_from_the_learned_potentials": {"cell_angstrom": [10.5, 10.5, 29.0], "elements": "O O Si O O O O O O Si Si O Si Si Si O O O Si O O O Si O O O Si Si O O Si O O O Si O Si O O Si O O O O O Si O Si O Si Si O O Si Si Si O O O O O Si O O O O Si Si O O O O Hf O O Hf Hf O O Hf O O O Hf O O O O O O O O O Hf O O O Hf Hf O O Hf O Hf O O Hf O Hf O Hf O O O Hf O Hf Hf O O O O O Hf Hf O Hf Hf Hf Hf O O O O O O Hf O O O O Hf O O O Nb Lu O Lu O Lu Lu O Nb O O O Nb O O O O O Nb O O O O", "tags": "011110111000001011111011111000010110111000100010011000110110111011010101211221211111222112112222112221111222212121111222221121121111112211222222111111111111111111111111", "positions_angstrom": [[4.499, 5.243, 7.933], [3.27, 4.787, 13.065], [2.196, 4.973, 14.323], [10.332, 6.447, 16.075], [1.064, 0.364, 10.652], [5.368, 9.921, 7.763], [5.714, 5.652, 12.35], [2.668, 2.443, 12.253], [10.028, 7.168, 10.081], [0.792, 3.009, 8.583], [7.914, 2.068, 6.309], [8.447, 5.785, 8.442], [2.76, 0.124, 5.569], [0.438, 2.083, 5.798], [9.065, 5.888, 9.941], [2.792, 8.955, 5.155], [1.423, 5.984, 11.383], [9.28, 10.314, 12.066], [0.442, 7.244, 11.461], [7.922, 5.883, 11.057], [1.459, 8.506, 11.393], [0.823, 3.657, 5.414], [2.268, 9.765, 10.78], [6.017, 1.177, 9.77], [6.904, 0.09, 13.498], [1.788, 3.058, 9.81], [2.669, 1.06, 12.993], [3.788, 9.513, 7.956], [1.086, 4.467, 7.864], [6.609, 2.054, 5.304], [2.963, 7.455, 5.986], [3.705, 5.07, 10.627], [4.731, 3.863, 5.679], [5.643, 2.26, 12.236], [4.931, 5.146, 9.504], [4.02, 1.155, 5.15], [4.117, 5.784, 12.087], [9.334, 3.961, 15.843], [3.326, 8.718, 17.904], [8.201, 5.135, 6.985], [9.337, 1.757, 5.556], [6.716, 5.608, 6.416], [9.874, 4.566, 10.588], [8.079, 3.522, 7.013], [2.84, 0.066, 7.188], [6.01, 0.874, 8.178], [5.724, 6.526, 9.946], [5.057, 2.26, 5.836], [9.622, 5.495, 6.215], [9.32, 3.014, 10.592], [6.218, 2.488, 10.739], [3.342, 8.028, 7.463], [1.396, 0.926, 5.108], [5.08, 5.308, 6.404], [0.909, 6.087, 19.75], [6.567, 6.667, 11.387], [7.493, 1.018, 7.499], [7.338, 8.277, 14.877], [3.825, 7.324, 12.171], [1.676, 6.366, 6.003], [5.733, 3.774, 9.847], [6.144, 8.266, 16.006], [9.774, 2.6, 9.126], [4.261, 6.503, 5.605], [3.252, 9.596, 9.523], [1.906, 9.124, 15.332], [0.707, 5.04, 6.352], [0.098, 0.711, 11.948], [0.707, 1.94, 7.38], [2.29, 3.894, 15.487], [5.08, 1.998, 7.449], [7.81, 2.748, 10.943], [9.062, 4.821, 22.353], [5.751, 7.745, 19.908], [1.08, 0.655, 13.272], [3.81, 2.235, 23.458], [7.31, 2.236, 23.46], [0.337, 0.808, 19.0], [5.559, 6.184, 23.833], [3.704, 0.953, 19.733], [5.047, 2.406, 19.944], [9.87, 5.57, 19.624], [2.383, 2.535, 19.975], [1.676, 4.027, 11.539], [0.306, 8.958, 22.077], [9.063, 3.379, 23.882], [3.81, 8.957, 22.074], [4.062, 6.217, 18.995], [0.806, 4.612, 13.509], [3.814, 6.236, 21.874], [0.456, 3.379, 18.064], [4.749, 8.709, 15.219], [7.304, 8.956, 22.075], [9.054, 10.07, 22.36], [7.308, 6.237, 21.874], [9.055, 0.936, 23.832], [1.232, 5.928, 18.112], [9.871, 5.127, 17.539], [5.558, 10.074, 22.363], [7.314, 3.707, 22.066], [2.059, 3.377, 23.876], [0.319, 2.467, 19.938], [7.906, 7.541, 18.694], [7.031, 2.665, 19.601], [8.915, 3.007, 20.124], [0.31, 6.238, 21.873], [5.562, 4.824, 22.351], [5.559, 0.939, 23.839], [0.307, 7.48, 23.463], [9.039, 9.566, 20.246], [3.808, 7.482, 23.463], [1.506, 7.613, 19.924], [9.054, 8.625, 23.887], [7.787, 5.117, 17.494], [7.219, 0.892, 16.892], [1.979, 4.976, 20.311], [6.359, 6.282, 18.6], [0.308, 2.234, 23.457], [2.058, 6.182, 23.829], [3.812, 3.706, 22.064], [2.058, 0.935, 23.83], [0.306, 0.987, 21.873], [5.516, 3.507, 14.889], [7.143, 9.187, 19.425], [7.305, 7.481, 23.464], [2.264, 9.969, 20.259], [2.123, 2.763, 17.091], [2.058, 10.069, 22.358], [0.38, 9.417, 19.479], [3.739, 8.061, 19.728], [7.278, 0.736, 18.931], [1.421, 1.076, 16.075], [3.35, 1.204, 17.801], [6.903, 2.796, 17.575], [3.816, 0.987, 21.875], [2.058, 8.624, 23.885], [3.864, 4.229, 19.594], [6.539, 9.379, 17.23], [7.306, 0.987, 21.876], [0.31, 3.707, 22.062], [5.555, 8.628, 23.892], [2.062, 4.821, 22.351], [9.058, 6.184, 23.831], [5.561, 3.381, 23.878], [5.836, 6.878, 16.757], [7.444, 4.023, 15.816], [9.618, 5.778, 14.243], [9.172, 0.524, 16.698], [3.224, 8.412, 13.765], [9.968, 7.296, 12.758], [3.557, 10.3, 16.28], [1.823, 7.385, 16.721], [3.715, 0.989, 14.22], [5.721, 1.861, 14.205], [3.642, 3.823, 17.775], [2.438, 6.52, 14.78], [6.998, 8.096, 12.028], [0.136, 10.178, 15.949], [10.284, 2.35, 11.744], [7.564, 5.264, 14.498], [7.526, 2.112, 15.079], [5.478, 0.834, 15.856], [5.966, 4.657, 19.92], [8.043, 9.245, 13.297], [0.37, 8.958, 17.498], [5.162, 10.032, 20.134], [3.171, 10.217, 12.111], [9.62, 9.527, 14.534]]}, "structure_after_r2SCAN": {"cell_angstrom": [10.5, 10.5, 29.0], "elements": "O O Si O O O O O O Si Si O Si Si Si O O O Si O O O Si O O O Si Si O O Si O O O Si O Si O O Si O O O O O Si O Si O Si Si O O Si Si Si O O O O O Si O O O O Si Si O O O O Hf O O Hf Hf O O Hf O O O Hf O O O O O O O O O Hf O O O Hf Hf O O Hf O Hf O O Hf O Hf O Hf O O O Hf O Hf Hf O O O O O Hf Hf O Hf Hf Hf Hf O O O O O O Hf O O O O Hf O O O Nb Lu O Lu O Lu Lu O Nb O O O Nb O O O O O Nb O O O O", "tags": "011110111000001011111011111000010110111000100010011000110110111011010101211221211111222112112222112221111222212121111222221121121111112211222222111111111111111111111111", "positions_angstrom": [[4.499, 5.243, 7.933], [3.331, 4.889, 13.03], [2.224, 5.11, 14.242], [10.363, 6.655, 15.932], [1.138, 0.477, 10.597], [5.368, 9.921, 7.763], [5.79, 5.743, 12.293], [2.71, 2.563, 12.181], [10.101, 7.221, 9.968], [0.792, 3.009, 8.583], [7.914, 2.068, 6.309], [8.447, 5.785, 8.442], [2.76, 0.124, 5.569], [0.438, 2.083, 5.798], [9.114, 5.956, 9.906], [2.792, 8.955, 5.155], [1.531, 6.085, 11.237], [9.339, 10.435, 11.921], [0.525, 7.32, 11.341], [7.999, 5.994, 11.045], [1.51, 8.606, 11.331], [0.823, 3.657, 5.414], [2.316, 9.864, 10.744], [6.05, 1.209, 9.762], [6.979, 0.283, 13.359], [1.816, 3.079, 9.779], [2.724, 1.191, 12.928], [3.788, 9.513, 7.956], [1.086, 4.467, 7.864], [6.609, 2.054, 5.304], [2.963, 7.455, 5.986], [3.8, 5.084, 10.602], [4.731, 3.863, 5.679], [5.621, 2.404, 12.143], [5.004, 5.184, 9.474], [4.02, 1.155, 5.15], [4.193, 5.85, 12.039], [9.328, 4.189, 15.729], [3.361, 8.973, 17.752], [8.201, 5.135, 6.985], [9.337, 1.757, 5.556], [6.716, 5.608, 6.416], [9.918, 4.634, 10.558], [8.079, 3.522, 7.013], [2.84, 0.066, 7.188], [6.01, 0.874, 8.178], [5.799, 6.572, 9.876], [5.057, 2.26, 5.836], [9.622, 5.495, 6.215], [9.347, 3.088, 10.587], [6.265, 2.553, 10.677], [3.342, 8.028, 7.463], [1.396, 0.926, 5.108], [5.08, 5.308, 6.404], [0.899, 6.379, 19.659], [6.622, 6.767, 11.322], [7.493, 1.018, 7.499], [7.399, 8.439, 14.716], [3.905, 7.395, 12.058], [1.676, 6.366, 6.003], [5.846, 3.827, 9.748], [6.223, 8.475, 15.852], [9.778, 2.628, 9.129], [4.261, 6.503, 5.605], [3.315, 9.638, 9.518], [1.968, 9.305, 15.157], [0.707, 5.04, 6.352], [0.16, 0.819, 11.881], [0.707, 1.94, 7.38], [2.266, 4.052, 15.418], [5.08, 1.998, 7.449], [7.848, 2.8, 10.956], [9.146, 5.157, 22.135], [5.801, 8.036, 19.74], [1.129, 0.775, 13.221], [3.895, 2.57, 23.241], [7.395, 2.571, 23.243], [0.432, 1.112, 18.81], [5.644, 6.52, 23.616], [3.826, 1.219, 19.522], [5.122, 2.704, 19.771], [9.883, 5.753, 19.564], [2.468, 2.825, 19.594], [1.715, 4.128, 11.465], [0.391, 9.294, 21.859], [9.147, 3.715, 23.665], [3.894, 9.293, 21.856], [4.11, 6.499, 18.802], [0.85, 4.761, 13.401], [3.899, 6.571, 21.657], [0.495, 3.653, 17.887], [4.822, 8.902, 15.077], [7.389, 9.292, 21.858], [9.139, 10.406, 22.142], [7.393, 6.573, 21.657], [9.14, 1.271, 23.615], [1.17, 6.23, 18.016], [9.879, 5.354, 17.412], [5.642, 10.41, 22.146], [7.399, 4.043, 21.849], [2.144, 3.713, 23.659], [0.371, 2.781, 19.748], [7.994, 7.788, 18.563], [7.096, 2.879, 19.417], [8.968, 3.239, 19.945], [0.395, 6.574, 21.656], [5.647, 5.159, 22.134], [5.643, 1.274, 23.622], [0.391, 7.816, 23.246], [9.145, 9.861, 20.047], [3.893, 7.817, 23.245], [1.547, 7.904, 19.764], [9.139, 8.961, 23.67], [7.8, 5.325, 17.409], [7.337, 1.108, 16.711], [2.038, 5.268, 20.117], [6.419, 6.556, 18.47], [0.393, 2.57, 23.239], [2.142, 6.518, 23.612], [3.897, 4.042, 21.847], [2.143, 1.271, 23.612], [0.391, 1.322, 21.656], [5.546, 3.713, 14.809], [7.24, 9.437, 19.278], [7.389, 7.817, 23.246], [2.358, 10.276, 20.052], [2.222, 2.951, 17.047], [2.142, 10.405, 22.14], [0.47, 9.722, 19.264], [3.784, 8.312, 19.562], [7.399, 0.969, 18.744], [1.558, 1.265, 15.982], [3.581, 1.455, 17.594], [6.946, 2.996, 17.404], [3.9, 1.322, 21.658], [2.142, 8.96, 23.668], [3.928, 4.517, 19.383], [6.656, 9.593, 17.052], [7.39, 1.323, 21.659], [0.395, 4.043, 21.845], [5.64, 8.964, 23.674], [2.146, 5.157, 22.134], [9.143, 6.52, 23.614], [5.645, 3.717, 23.66], [5.917, 7.093, 16.611], [7.425, 4.267, 15.704], [9.641, 5.935, 14.137], [9.292, 0.802, 16.447], [3.29, 8.5, 13.643], [10.051, 7.386, 12.623], [3.626, 10.506, 16.109], [1.837, 7.595, 16.579], [3.782, 1.169, 14.131], [5.79, 2.066, 14.097], [3.757, 4.111, 17.561], [2.472, 6.661, 14.677], [7.028, 8.225, 11.902], [0.236, 10.405, 15.72], [10.341, 2.454, 11.724], [7.566, 5.516, 14.401], [7.582, 2.366, 14.898], [5.59, 1.003, 15.702], [6.009, 4.954, 19.781], [8.078, 9.409, 13.15], [0.416, 9.223, 17.302], [5.284, 10.351, 19.956], [3.216, 10.33, 12.064], [9.662, 9.669, 14.371]]}, "run_times": ["melt and quench of 2 cells with the learned potential PET-MAD, 64 runs (168 atoms): 2,389 to 7,216 s each on 4 vCPUs (AMD EPYC, Intel Xeon).", "r²SCAN relaxation, 128 runs (168 atoms): 129 to 948 s each on 16 vCPUs (AMD EPYC, Intel Xeon).", "HSE06 single point, 4 runs (168 atoms): 418 to 875 s each on 16 vCPUs (AMD EPYC, Intel Xeon)."]}